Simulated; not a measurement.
{"formula": "NaPbF3", "space_group": "R3c", "property": "spin–orbit splittings at the band edges", "method": {"name": "r²SCAN with spin–orbit coupling", "program": "dft", "known_error": "In our tests on 11 semiconductors with no atom heavier than tellurium, r²SCAN's split-off energies were typically 5% under the measured ones (in Carrier and Wei, arXiv:cond-mat/0403409), while its gaps are usually too narrow, and its spin splittings have had only one test against measurement (Sakano et al., arXiv:1205.3005)."}, "notes": ["The bands, and so the gap, were made self-consistent with spin–orbit coupling, with no atom moved.", "Coordinates of k are in the reciprocal axes of the conventional cell.", "The remaining notes are on the crystal's structure and ground state.", "Without spin–orbit coupling, the gap in r²SCAN of a halide of Tl or Pb is typically about 10% too narrow.", "With spin–orbit coupling a gap in r²SCAN is usually too narrow, so it needn't be nearer the real one than the gap without."], "structure": {"cell": {"a": 6.106, "c": 14.682}, "sites": [["Na", "6a", 0, 0, 0], ["Pb", "6a", 0, 0, 0.2235], ["F", "18b", 0.0455, 0.2927, 0.1087]], "relaxed_in": "r²SCAN", "starting_structure": "a calculated one, made by putting other elements into a structure from the Materials Project or the Crystallography Open Database and relaxing it with the learned potential PET-OMat"}, "values": {"r²SCAN_gap_without_the_coupling_eV": 4.92, "r²SCAN_gap_with_the_coupling_eV": 4.57, "valence_top_at": "near k = (0, 0.04, 0.83)", "conduction_bottom_at": "near k = (0.06, 0.47, 1)", "valence_spin_splitting_meV": 3, "conduction_spin_splitting_meV": 52, "conduction_spin_splitting_coefficient_α_eV_Å": 0.41}, "ground_state": {"method": "r²SCAN", "program": "dft", "energy_above_hull_meV_per_atom": 19, "magnetic_order": "none"}, "notes_on_the_results": {"notes": ["Without the coupling, neither edge is a threefold level that lies clear of the other bands, so no split-off energy is given.", "Spins at the valence edge: the band's two branches lie 2.9 meV apart. The edge is a valley away from the k-points at which time reversal makes them meet, so it has no linear coefficient. Of such points the band comes nearest to the edge at the zone-boundary point k = (0, 0.5, 1), 38 meV lower, near which its branches part by 2αk, with α of 0.08 eV Å along [1 0 0], under 0.05 roughly along [1 2 2], and next to nothing at right angles to both.", "Spins at the conduction edge: the band's two branches lie 52 meV apart. The edge lies 0.064 Å⁻¹ from the zone-boundary point k = (0, 0.5, 1), where time reversal makes them meet, and 14 meV lower than the band there. Near that point they part by 2αk, with a linear coefficient α of 0.41 eV Å along [1 0 0], 0.06 roughly along [1 2 1], and next to nothing at right angles to both. The spins keep mostly to one axis, along [1 2 −3]. Their component along it makes up 98% of their squared length, with each direction of k weighted by its splitting squared. The points that are equivalent to it, or nearly, have other axes, and over them all the share is 92%. Rashba's pattern makes up 59% of the spins' squared length, with the same weights."]}, "run_times": {"this_property": ["r²SCAN+SOC single point with band energies (10 atoms, 4×4×4 k-mesh, with a search for the band edges over many further k-points): 45 s on 16 vCPUs (Intel Xeon)."]}}